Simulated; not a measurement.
{"formula": "Sc4AuCSb", "space_group": "Cmcm", "property": "optical response and colour of a metal", "method": {"name": "r²SCAN", "program": "dft", "known_error": "In our tests on 21 metals, its reflectance near 633 nm missed the measured one by 4 percentage points in the median, but by 19 to 28 in copper, TiN and AuAl₂, and in an earlier test by 38 in VN."}, "notes": ["The spectrum is that of independent particles, without local fields or spin–orbit coupling. The free electrons' damping isn't calculated, but taken as 0.1 eV. The transitions between bands are smeared by 0.1 eV, and their lifetimes, which would smooth peaks and dips, are left out.", "A reflectance is a flat surface's at normal incidence, and the colour is that of its mirror reflection in daylight. They and ε are means over polarisations. The film is free-standing and has that mean ε, and the sunlight is AM1.5G. The sphere is far smaller than the wavelength, and a value for a range is a mean over photon energy. The dip is the lowest clear local minimum from 390 to 750 nm, and its place is only rough.", "The lowest plasmon is taken as the first energy at which ε₁ rises through zero with an ε₂ under 2, or under 5 if that zero is sharp. The strongest peak of energy loss can lie far higher. Over 8 eV ε₁ often grazes zero, so the plasmon can be many eV wide, and another zero could have counted. Its energy hasn't been tested against measurement."], "values": {"unscreened_plasma_energy_of_free_electrons_eV": 1.54, "least_unscreened_plasma_energy_over_polarisations_eV": 1.49, "polarisation_of_plasmon_and_onset": "none, as they are those of the mean ε", "lowest_plasmon_eV": 13.94, "interband_onset_eV": null, "reflectance_percent": {"450 nm": 43, "550 nm": 44, "633 nm": 40, "650 nm": 40}, "permittivity_at_633_nm": {"ε1": 8.3, "ε2": 11}, "dip_in_reflectance": {"wavelength_nm": 420, "reflectance_percent": 38}, "interband_ε2": {"0.5 eV": 37, "0.75 eV": 32, "1 eV": 20, "1.25 eV": 17, "1.5 eV": 15, "2 eV": 12, "3 eV": 12, "5 eV": 8.5}, "colour_CIELAB": {"L*": 72, "a*": -4, "b*": 1, "C*": 4}, "sunlight_absorbed_by_an_opaque_piece_percent": 54, "daylight_through_a_10_nm_film_percent": 30, "width_of_hyperbolic_range_eV": 0.0, "absorption_of_a_small_sphere_in_water_um2_per_um3": {"400 to 700 nm": 14, "700 to 1350 nm": 6.7}, "mean_interband_ε2_from_800_to_2500_nm": 23}, "structure": {"cell": {"a": 6.32, "b": 14.214, "c": 6.273}, "sites": [["Sc", "4c", 0, 0.0803, 0.25], ["Sc", "4c", 0, 0.4054, 0.25], ["Sc", "8d", 0.25, 0.25, 0], ["Au", "4c", 0, 0.8848, 0.25], ["C", "4c", 0, 0.2478, 0.25], ["Sb", "4c", 0, 0.6087, 0.25]], "relaxed_in": "r²SCAN", "starting_structure": "a calculated one from the Alexandria database"}, "ground_state": {"method": "r²SCAN", "program": "dft", "energy_above_hull_meV_per_atom": 35, "magnetic_order": "none"}, "notes_on_the_results": {"notes": ["The free electrons' plasma energy is 1.54 eV (1.6 along a, 1.5 along b and 1.5 along c). The mean ε₁ first rises through zero at 0.17 eV, but with an ε₂ of 98 that is too damped to count as a plasmon. The lowest zero that is sharp, or has little loss, is the plasmon at 13.94 eV.", "Up to 8 eV, the mean ε₂ of the transitions between bands has a local peak of 15 at 2.4 eV. It is already over 1 at 0.3 eV, the lowest energy that is looked at, so no onset is given. A clear window, in which it stays under 1 just above the plasmon, is looked for only where the plasmon lies under 5 eV.", "At 633 nm, depending on the polarisation, it reflects 37% along a, 39% along b and 45% along c, a contrast of 7 points by the unrounded values.", "Between 0.5 and 5 eV, a small sphere of it in water absorbs with its most prominent peak at 2.84 eV, where its cross-section for each volume is 22 μm² per μm³ and ε is 0.92 + 9.3i for the polarisation that absorbs most. By 5 eV that cross-section has risen further, to 59. The sphere's plasmon needs ε₁ near −3.5 and a small ε₂.", "From 4.11 eV to 4.96 eV, ε₁ is negative for one polarisation and positive for another, and that is the widest of several such stretches. But to count as hyperbolic it has to be larger in size than ε₂ in both, and no such range is 0.05 eV wide. Within that stretch it comes nearest at 4.66 eV, where ε is −1.9 + 8.2i along a, 1.6 + 7.0i along b and −0.02 + 9.8i along c."]}, "run_times": {"this_property": ["r²SCAN single point with independent-particle optics (14 atoms, 200 k-points, 100-point k-mesh for the optics, 204 bands, k·p interpolation between the k-points): 2.1 min on 4 vCPUs (AMD EPYC)."]}}